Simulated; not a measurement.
{"formula": "C24H26O6S2", "space_group": "P-1", "property": "effective masses", "method": {"name": "r²SCAN+rVV10 without spin–orbit coupling or phonons, as the bare bands' conductivity masses, averaged over each edge's carriers at 300 K", "program": "The DFT code and BoltzTraP2 26.3.1"}, "notes": ["A carrier's mass is the harmonic mean over directions.", "The distance to the next band is the least at one k-point, among the states within 0.1 eV of the edge.", "A density-of-states mass gives the effective density of states at 300 K, and can lie under the conductivity mass where a band isn't parabolic.", "Values are capped at 50 mₑ. A heavier mass is only rough, and the interpolation's noise can make it far too light.", "Coordinates of k are in the reciprocal axes of the conventional cell.", "The remaining notes are on the crystal's structure and ground state.", "In a crystal of molecules, the gap in r²SCAN+rVV10 was typically 35 to 45% narrower than by G₀W₀ in our tests."], "structure": {"cell": {"a": 6.479, "b": 8.462, "c": 10.301, "alpha": 97.56, "beta": 97.71, "gamma": 95.52}, "sites": [["C", "2i", 0.0233, 0.2506, 0.044], ["C", "2i", 0.1389, 0.528, 0.6873], ["C", "2i", 0.1845, 0.0407, 0.6701], ["C", "2i", 0.1836, 0.6646, 0.63], ["C", "2i", 0.3009, 0.4543, 0.7484], ["C", "2i", 0.3413, 0.0102, 0.5791], ["C", "2i", 0.397, 0.134, 0.5094], ["C", "2i", 0.3915, 0.7294, 0.6329], ["C", "2i", 0.3986, 0.7964, 0.0092], ["C", "2i", 0.4474, 0.349, 0.309], ["C", "2i", 0.4449, 0.8716, 0.5698], ["C", "2i", 0.4917, 0.4854, 0.2515], ["H", "2i", -0.0093, 0.798, 0.8644], ["H", "2i", -0.002, 0.6223, 0.9454], ["H", "2i", -0.0225, 0.4773, 0.6837], ["H", "2i", 0.0534, 0.845, 0.3067], ["H", "2i", 0.0577, 0.7203, 0.58], ["H", "2i", 0.1731, 0.2297, 0.012], ["H", "2i", 0.2646, 0.3487, 0.7941], ["H", "2i", 0.2858, 0.3007, 0.3079], ["H", "2i", 0.3207, 0.2421, 0.5226], ["H", "2i", 0.3651, 0.5463, 0.2086], ["H", "2i", 0.3907, 0.6659, -0.0017], ["H", "2i", 0.3925, 0.8376, 0.9128], ["H", "2i", 0.4624, 0.146, 0.9235], ["O", "2i", 0.0354, 0.121, 0.6218], ["O", "2i", 0.1731, 0.7697, 0.2004], ["O", "2i", 0.1989, 1.0026, 0.7817], ["S", "2i", 0.1776, 0.8577, 0.0809]], "relaxed_in": "r²SCAN+rVV10", "starting_structure": "a measured one, of the deuterated compound, from the Crystallography Open Database"}, "values": {"electron_mass_mₑ": 5.7, "electron_masses_by_direction_mₑ": {"at 3° from a": 2.5, "at 10° from b": 9.4, "at 7° from the normal to the ab plane": "over 50"}, "electron_density_of_states_mass_mₑ": 5.0, "effective_density_of_conduction_states_at_300_K_per_cm3": 2.8e+20, "conduction_bottom_at": "Γ", "distance_to_the_next_conduction_band_eV": 0.7, "hole_mass_mₑ": 6.1, "hole_masses_by_direction_mₑ": {"at 2° from b": 2.1, "at 8° from [10−1]": "over 50", "at 24° from the normal to the bc plane": "over 50"}, "hole_density_of_states_mass_mₑ": 7.7, "effective_density_of_valence_states_at_300_K_per_cm3": 5.3e+20, "valence_top_at": "zone-boundary point k = (0.5, −0.5, 0)", "distance_to_the_next_valence_band_eV": 0.33}, "ground_state": {"method": "r²SCAN+rVV10", "program": "dft", "energy_above_hull_meV_per_atom": 170, "magnetic_order": "none"}, "notes_on_the_results": {"notes": ["Electrons, whose edge lies at Γ: 2.46 mₑ at 3° from a, 9.41 at 10° from b and 60 at 7° from the normal to the ab plane, with a harmonic mean of 5.66. Their density-of-states mass, with all bands and valleys, is 4.96 mₑ. At the edge's own wavevector, the next band lies 0.79 eV higher. Among the states within 0.1 eV of the edge, that vertical distance falls to about 0.70 eV.", "Holes, whose edge lies at the zone-boundary point k = (0.5, −0.5, 0): 2.13 mₑ at 2° from b, 62 at 8° from [10−1] and 200 at 24° from the normal to the bc plane, with a harmonic mean of 6.10. Their density-of-states mass, with all bands and valleys, is 7.69 mₑ. At the edge's own wavevector, the next band lies 0.52 eV lower. Among the states within 0.1 eV of the edge, that vertical distance falls to about 0.33 eV.", "The remaining notes are on the crystal's structure and ground state.", "Its volume ends 8% smaller than in the measured structure from which it began. The calculation leaves out thermal and zero-point expansion."], "on_the_method": {"known_error": "We have no test on crystals of molecules or on bands as narrow as its electrons' and holes', whose masses depend strongly on the functional, and whose real carriers often hop as small polarons."}}, "run_times": {"this_property": ["r²SCAN+rVV10 single point with band energies, 5 runs (58 atoms, 20 k-points): from 12 s (bands at 52 k-points) to 57 s (bands at 320 k-points) on 16 vCPUs, summing to 3.3 min.", "BoltzTraP2, band interpolation and Boltzmann transport (58 atoms, 3 bands, 512 irreducible k-points): 5 s on 4 vCPUs (AMD EPYC).", "Together these used 53 vCPU-minutes."]}}